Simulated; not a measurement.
{"subject": "A step of wet etching: the Ga–P bond of GaCl₂(H₂O)–PH₂, attacked in water by Br₂, as an oxidant, with 3 further water molecules", "context": "The cluster is a free molecule that stands for one site of GaP, with no lattice to hold it. A metal starts with at most four neighbours here, fewer than it has in many solids, and so may react far more easily than its film. Its levels include its uptake of water, which is taken to be fast, so they aren't like for like with a nonmetal's. It can take up only the case's own few waters, which it shares with any second metal, so it may still have too few. The etchant is met in bromine water, and HBr with an oxidant. Clusters and etchants are crossed systematically, so this needn't be a workable etch, and one step's rate isn't a film's etch rate.", "cluster_smiles": "[OH2]->[Ga:1]([Cl])([Cl])[PH2:2]", "etchant_smiles": "[Br:3][Br:4]", "numbered_atoms": "1 is the centre, 2 leaves it, and 3 or an atom like it attacks, and parts from 4. Protons on N, O, S and halogens are free to move, so the names are of the starting forms.", "total_charge": 0, "method": {"search": "A learned potential (OrbMol-v2), with a correction for the solvent that we fitted to DFT, searched at random for the complexes, intermediates and saddles, with protons passing directly or by way of the other molecules. It kept only paths on which the named etchant breaks the named bond, though a water may bind the centre too, and which leave the cluster's other bonds whole. So an attack by another of the molecules, on another bond or on a capping group may be faster. Most of that search ran on a quicker network that we taught to copy the potential, which then refined the lowest. A second search tried more of the waters on each metal, and other ways of sharing them and their protons, at the minima and saddles of the likelier paths, and a third did so again at those that then seemed to decide the barrier. DFT converged those that seemed clearly lower, and ωB97M-V chose among them. B3LYP-D4 binds each of a metal's ligands about 10 kJ/mol more weakly than ωB97M-V. That, and its liking for H₃O⁺, were then allowed for in choosing those forms, the paths and the side wells. All structures are closed shells, so no path by way of radicals, or of the solid's own electrons and holes, was searched.", "structures_and_vibrations": "B3LYP-D4 in PySCF, in a C-PCM continuum of water with SMD's radii (but at least 2 Å for metals), then converged the lowest candidates, followed each saddle downhill to both its ends by relaxations in short steps, and gave the vibrations, by differences of its forces. Its basis is def2-SVP on H to F, and def2-TZVP on heavier atoms without the main groups' f functions, with diffuse functions on N, chalcogens and halogens. Every structure, vibration and energy here is from DFT or beyond. ", "energies": "Final energies are single points by PySCF, in the def2-TZVPD basis with density fitting, in SMD's continuum of water at 25 °C, with SMD18's radii for Br and I and at least 2 Å for each metal. Elements past Kr have def2's scalar-relativistic core potentials, and there is no other relativity, no spin–orbit coupling and no counterpoise correction. The second continuum is C-PCM, with 1.2 times the van der Waals radii (1.32 Å for H, and at least 2.4 Å for metals) and no surface tensions. The values in a vacuum are on the same structures. There most ions with two or more negative charges don't bind their last electrons, which only the basis holds in. CCSD(T) is a composite estimate of its basis limit in a vacuum, with ωB97M-V's solvation energy added: Hartree–Fock in quadruple zeta, MP2's correlation extrapolated from triple and quadruple zeta (both by PySCF), and Psi4's DLPNO-CCSD(T) less its local MP2 in triple zeta, with its normal cut-offs, but for a tight one on pairs and looser ones on triples. The bases are jun-cc-pV(n+d)Z for H, B to F and Al to Cl, cc-pwCVnZ for the d block, and aug-cc-pwCVnZ less its highest diffuse shell for the heavier p block, with core potentials from Cu on. The d block's outer cores and the heavier p block's d shells are correlated, and other cores are frozen. On 14 small reactions of ours, the local approximation was 0.014 eV (0.6% of their mean size) from canonical CCSD(T) on average, and at most 0.04 eV (3%), and bound every complex a little too weakly.", "charges_and_bond_orders": "Charges, Wiberg's bond orders (both in intrinsic atomic orbitals) and frontier levels are ωB97M-V's in SMD. Atoms are numbered by their lines in that point's own structure, and angles are in degrees.", "free_energies": "A free energy adds to each method's energy the zero-point and thermal terms of a rigid rotor and harmonic oscillator, with Grimme's free-rotor entropy for soft modes, at 1 mol/L. Each state is the lowest arrangement that was found for it, with no symmetry number or entropy of conformers, so values are for one bond. Changes of conformer and of hydrogen bonds, the moves of protons away from an intermediate's centre or within the reactants' and products' complexes, and a metal's uptake of water are all taken to be fast.", "barriers_and_rates": "The barrier is the largest rise in free energy along the path, from the separate reactants, their complex, or any intermediate that is reached before that rise's top. B3LYP-D4, with estimated thermal terms, judges which minima off the path are so reached. But where such a minimum seemed deep enough to raise the barrier, and its way in lay within about 30 kJ/mol of that top, ωB97M-V at 25 °C settles it for all methods. Every method's barrier is along the path that is lowest by ωB97M-V, which needn't be its own lowest. Rates are Eyring's, with no tunnelling or recrossing. The continuum is that of pure water at 25 °C at every temperature, which is a rough stand-in for a hot or concentrated bath, and its own entropy is counted in the energy. Bringing molecules together costs a gas's entropy here, so a barrier from the separate reactants probably grows too fast with temperature, by roughly 15 kJ/mol in 100 K, and these rates give no reliable activation energy."}, "known_errors": "These calculations missed their check against measurements, in every method. On 31 measured rates of molecules in water, ωB97M-V's barriers are 13 kJ/mol (17%) off on average, which is over a hundredfold in rate. It orders 49 of 53 clearly different pairs of molecules' rates rightly, but its differences are about as far off as the measured ones are large. Against 19 etch rates of Si, Ge and their compounds, each taken as one site's barrier, it's 27 kJ/mol (30%) off, and orders only 16 of 21 clear pairs rightly, so it doesn't predict selectivities. Its 22 activation energies are 30 kJ/mol (51%) too low on average. No molecule tested an oxidation, fluoride's attack on Si, or any bond of Si or Ge but Si–O, and nothing tested HfO₂, ZrO₂, a low-k film or any III–V compound but AlN. For metals, ωB97M-V's barriers are 15 kJ/mol (29%) too low on average for eight exchanges on dissolved Al and Ga. Against nine etch rates of metals' oxides they are 44 (54%) too low, and order only 8 of 14 clear pairs rightly. The products' complex is the lowest oxidised form that was found, which may lie further steps beyond the last saddle. In our own tests, three new searches in place of the one, with an earlier and less thorough way of following them up, moved 102 barriers by 4 kJ/mol (6%) on average, 13 of them by over 10, and by at most 26. Converging and vibrating the structures again in a triple-zeta basis on every atom moved 21 smaller cases' barriers by 1.2 kJ/mol (1.4%) on average, and by at most 4. The forces leave out the grid's response. Adding it, on a finer grid, moved 34 structures' free energies by 0.3 kJ/mol on average (0.4% of a typical barrier), and by at most 3.", "separate_reactants": {"about": "The zero of every level is the cluster alone at 1 mol/L, and the etchant together with its waters at 1 mol/L, each in the continuum. Its metal has taken up no more water there, so the other levels include any that it then binds.", "cluster": {"centre": "Ga2", "centre's_charge": 0.8, "centre's_neighbours": [{"atoms": "Ga2–P3", "group": "PH₂, which leaves", "length_ang": 2.327, "bond_order": 0.96, "charge": -0.18}, {"atoms": "Ga2–O1", "group": "OH₂", "length_ang": 2.049, "bond_order": 0.36, "charge": -0.67, "hydrogen_bonds_accepted": 0, "angle_from_the_leaving_atom": 113}, {"atoms": "Ga2–Cl4", "group": "Cl", "length_ang": 2.227, "bond_order": 0.82, "charge": -0.43, "hydrogen_bonds_accepted": 0, "angle_from_the_leaving_atom": 118}, {"atoms": "Ga2–Cl5", "group": "Cl", "length_ang": 2.227, "bond_order": 0.81, "charge": -0.44, "hydrogen_bonds_accepted": 0, "angle_from_the_leaving_atom": 118}], "highest_filled_eV": -9.37, "lowest_empty_eV": 0.41}, "etchant_with_its_waters": {"molecules": "Br₂ + 3 H₂O", "highest_filled_eV": -10.141}}, "mechanism": "oxidation in several steps", "lowest_path_found": [{"point": "the reactants' complex", "molecules": "GaH₄POCl₂ + Br₂ + 3 H₂O", "free_energy_at_25_C_kJ_per_mol": {"ωB97M-V": 0.4, "PBE0-D3(BJ)": -9.8, "r²SCAN-D4": -9.2, "LC-ωPBE-D3(BJ)": -3.2, "ωB97M-V in C-PCM": -3.6}, "energy_without_thermal_terms_by_ωB97M-V_kJ_per_mol": -54.9, "centre": "Ga2", "centre's_charge": 0.78, "centre's_neighbours": [{"atoms": "Ga2–P5", "group": "PH₂, which leaves", "length_ang": 2.327, "bond_order": 0.97, "charge": -0.17}, {"atoms": "Ga2–O1", "group": "OH₂", "length_ang": 1.947, "bond_order": 0.46, "charge": -0.72, "hydrogen_bonds_accepted": 0, "angle_from_the_leaving_atom": 114}, {"atoms": "Ga2–Cl3", "group": "Cl", "length_ang": 2.304, "bond_order": 0.68, "charge": -0.41, "hydrogen_bonds_accepted": 1, "angle_from_the_leaving_atom": 113}, {"atoms": "Ga2–Cl4", "group": "Cl", "length_ang": 2.225, "bond_order": 0.83, "charge": -0.43, "hydrogen_bonds_accepted": 0, "angle_from_the_leaving_atom": 119}], "imaginary_modes_counted_as_real_per_cm": ["21i"]}, {"point": "saddle 1", "what": "Between the two ends of its descents, P5–Br7 forms and Br6–Br7 breaks.", "unstable_mode_per_cm": "68i", "that_mode_mostly_changes": ["P5–Br7"], "free_energy_at_25_C_kJ_per_mol": {"ωB97M-V": 37.1, "PBE0-D3(BJ)": 11.9, "r²SCAN-D4": 4.4, "LC-ωPBE-D3(BJ)": 34.9, "ωB97M-V in C-PCM": 29.0}, "energy_without_thermal_terms_by_ωB97M-V_kJ_per_mol": -22.9, "centre": "Ga2", "centre's_charge": 0.78, "centre's_neighbours": [{"atoms": "Ga2–P5", "group": "PH₂, which leaves", "length_ang": 2.366, "bond_order": 0.88, "charge": -0.14}, {"atoms": "Ga2–O1", "group": "OH₂", "length_ang": 1.936, "bond_order": 0.46, "charge": -0.72, "hydrogen_bonds_accepted": 0, "angle_from_the_leaving_atom": 116}, {"atoms": "Ga2–Cl3", "group": "Cl", "length_ang": 2.23, "bond_order": 0.8, "charge": -0.44, "hydrogen_bonds_accepted": 0, "angle_from_the_leaving_atom": 108}, {"atoms": "Ga2–Cl4", "group": "Cl", "length_ang": 2.215, "bond_order": 0.82, "charge": -0.42, "hydrogen_bonds_accepted": 0, "angle_from_the_leaving_atom": 116}], "other_changing_bonds": [{"atoms": "P5–Br7", "length_ang": 3.101, "bond_order": 0.15}, {"atoms": "Br6–Br7", "length_ang": 2.465, "bond_order": 0.83}]}, {"point": "intermediate 1", "what": "an intermediate with the bond whole, and no new group other than water on the metal, after the oxidant has split", "molecules": "GaH₈PO₃BrCl₂⁺ + Br⁻ + H₂O", "free_energy_at_25_C_kJ_per_mol": {"ωB97M-V": -154.9, "PBE0-D3(BJ)": -152.6, "r²SCAN-D4": -160.4, "LC-ωPBE-D3(BJ)": -164.8, "ωB97M-V in C-PCM": -165.5}, "energy_without_thermal_terms_by_ωB97M-V_kJ_per_mol": -233.5, "centre": "Ga2", "centre's_charge": 0.92, "centre's_neighbours": [{"atoms": "Ga2–P5", "group": "PH₂(Br), which leaves", "length_ang": 2.549, "bond_order": 0.5, "charge": 0.42}, {"atoms": "Ga2–O1", "group": "OH₂", "length_ang": 2.002, "bond_order": 0.4, "charge": -0.69, "hydrogen_bonds_accepted": 0, "angle_from_the_leaving_atom": 171}, {"atoms": "Ga2–Cl3", "group": "Cl", "length_ang": 2.287, "bond_order": 0.72, "charge": -0.48, "hydrogen_bonds_accepted": 0, "angle_from_the_leaving_atom": 93}, {"atoms": "Ga2–Cl4", "group": "Cl", "length_ang": 2.316, "bond_order": 0.66, "charge": -0.48, "hydrogen_bonds_accepted": 0, "angle_from_the_leaving_atom": 80}, {"atoms": "Ga2–O8", "group": "OH₂", "length_ang": 2.069, "bond_order": 0.35, "charge": -0.68, "hydrogen_bonds_accepted": 0, "angle_from_the_leaving_atom": 90}, {"atoms": "Ga2–O10", "group": "OH₂", "length_ang": 2.08, "bond_order": 0.34, "charge": -0.69, "hydrogen_bonds_accepted": 0, "angle_from_the_leaving_atom": 85}]}, {"point": "saddle 2", "what": "Between the two ends of its descents, Ga2–P5 breaks.", "unstable_mode_per_cm": "42i", "that_mode_mostly_changes": ["Ga2–P5"], "free_energy_at_25_C_kJ_per_mol": {"ωB97M-V": -147.8, "PBE0-D3(BJ)": -147.0, "r²SCAN-D4": -147.6, "LC-ωPBE-D3(BJ)": -156.2, "ωB97M-V in C-PCM": -149.8}, "energy_without_thermal_terms_by_ωB97M-V_kJ_per_mol": -221.4, "centre": "Ga2", "centre's_charge": 1.01, "centre's_neighbours": [{"atoms": "Ga2–P5", "group": "PH₂(Br), which leaves", "length_ang": 3.045, "bond_order": 0.23, "charge": 0.33}, {"atoms": "Ga2–O1", "group": "OH₂", "length_ang": 1.902, "bond_order": 0.5, "charge": -0.72, "hydrogen_bonds_accepted": 0, "angle_from_the_leaving_atom": 77}, {"atoms": "Ga2–Cl3", "group": "Cl", "length_ang": 2.182, "bond_order": 0.88, "charge": -0.38, "hydrogen_bonds_accepted": 0, "angle_from_the_leaving_atom": 85}, {"atoms": "Ga2–Cl4", "group": "Cl", "length_ang": 2.193, "bond_order": 0.85, "charge": -0.38, "hydrogen_bonds_accepted": 0, "angle_from_the_leaving_atom": 80}, {"atoms": "Ga2–O8", "group": "OH₂", "length_ang": 1.991, "bond_order": 0.41, "charge": -0.68, "hydrogen_bonds_accepted": 0, "angle_from_the_leaving_atom": 172}]}, {"point": "the products' complex", "molecules": "GaBr₂Cl₂⁻ + H₃PO + H₃O⁺ + 2 H₂O", "free_energy_at_25_C_kJ_per_mol": {"ωB97M-V": -231.9, "PBE0-D3(BJ)": -239.7, "r²SCAN-D4": -240.8, "LC-ωPBE-D3(BJ)": -257.1, "ωB97M-V in C-PCM": -242.6}, "energy_without_thermal_terms_by_ωB97M-V_kJ_per_mol": -303.2, "centre": "Ga2", "centre's_charge": 0.64, "centre's_neighbours": [{"atoms": "Ga2–P5", "group": "PH₃(O), which leaves", "length_ang": 4.797, "bond_order": 0, "charge": 1.26}, {"atoms": "Ga2–Cl3", "group": "Cl", "length_ang": 2.214, "bond_order": 0.81, "charge": -0.42, "hydrogen_bonds_accepted": 0}, {"atoms": "Ga2–Cl4", "group": "Cl", "length_ang": 2.236, "bond_order": 0.75, "charge": -0.41, "hydrogen_bonds_accepted": 1}, {"atoms": "Ga2–Br6", "group": "Br", "length_ang": 2.363, "bond_order": 0.85, "charge": -0.36, "hydrogen_bonds_accepted": 0}, {"atoms": "Ga2–Br7", "group": "Br", "length_ang": 2.38, "bond_order": 0.82, "charge": -0.36, "hydrogen_bonds_accepted": 1}]}], "barrier": {"at_25_C_kJ_per_mol": {"ωB97M-V": 37.1, "PBE0-D3(BJ)": 21.7, "r²SCAN-D4": 13.6, "LC-ωPBE-D3(BJ)": 38.1, "ωB97M-V in C-PCM": 32.6}, "range_over_the_methods_kJ_per_mol": 24.5, "that_range_as_percent_of_ωB97M-V's_barrier": 66, "by_ωB97M-V_it_runs": "from the separate reactants to saddle 1", "its_parts_by_ωB97M-V_kJ_per_mol": {"energy_in_a_vacuum": -89.4, "the_continuum": 66.4, "zero_point_energy": 3.3, "thermal_enthalpy": 0.0, "minus_T_times_entropy": 56.7}, "the_same_rise_by_the_structures'_B3LYP-D4_kJ_per_mol": 12.6}, "rates": [{"celsius": 25, "barrier_by_ωB97M-V_kJ_per_mol": 37.1, "log10_of_the_rate_per_second_with_1_mol_per_L_of_etchant": {"ωB97M-V": 6.3, "PBE0-D3(BJ)": 9.0, "r²SCAN-D4": 10.4, "LC-ωPBE-D3(BJ)": 6.1, "ωB97M-V in C-PCM": 7.1}}, {"celsius": 80, "barrier_by_ωB97M-V_kJ_per_mol": 48.1, "log10_of_the_rate_per_second_with_1_mol_per_L_of_etchant": {"ωB97M-V": 5.7, "PBE0-D3(BJ)": 9.5, "r²SCAN-D4": 10.6, "LC-ωPBE-D3(BJ)": 6.1, "ωB97M-V in C-PCM": 6.9}}], "ways_into_side_wells": [{"from": "intermediate 1", "to": "an intermediate with the bond whole, and no new group other than water on the metal, after the oxidant has split", "point": "held point 1", "what": "No lower saddle was found for this part, in which P5–O8 forms. In its place this is the structure relaxed with P5–O8 held apart, from which DFT falls to the bonded side when it's let go.", "force_left_on_that_bond_eV_per_ang": 0.13, "free_energy_at_25_C_kJ_per_mol": {"ωB97M-V": -115.0, "PBE0-D3(BJ)": -128.1, "r²SCAN-D4": -123.5, "LC-ωPBE-D3(BJ)": -138.2, "ωB97M-V in C-PCM": -116.2}, "energy_without_thermal_terms_by_ωB97M-V_kJ_per_mol": -190.7, "centre": "Ga2", "centre's_charge": 0.88, "centre's_neighbours": [{"atoms": "Ga2–P5", "group": "PH₂(Br), which leaves", "length_ang": 2.424, "bond_order": 0.67, "charge": 0.44}, {"atoms": "Ga2–O1", "group": "OH₂", "length_ang": 1.912, "bond_order": 0.49, "charge": -0.72, "hydrogen_bonds_accepted": 0, "angle_from_the_leaving_atom": 102}, {"atoms": "Ga2–Cl3", "group": "Cl", "length_ang": 2.183, "bond_order": 0.89, "charge": -0.38, "hydrogen_bonds_accepted": 0, "angle_from_the_leaving_atom": 110}, {"atoms": "Ga2–Cl4", "group": "Cl", "length_ang": 2.188, "bond_order": 0.88, "charge": -0.37, "hydrogen_bonds_accepted": 0, "angle_from_the_leaving_atom": 113}], "other_changing_bonds": [{"atoms": "P5–O8", "length_ang": 3.326, "bond_order": 0}]}, {"from": "an intermediate with the bond whole, and no new group other than water on the metal, after the oxidant has split", "to": "an intermediate with the bond whole, and a new group other than water on the metal, after the oxidant has split", "point": "saddle 3", "what": "Between the two ends of its descents, Ga2–Br7 forms, P5–Br7 breaks and H15 moves from O8 to O10.", "unstable_mode_per_cm": "288i", "that_mode_mostly_changes": ["O10–H15", "O8–H15"], "free_energy_at_25_C_kJ_per_mol": {"ωB97M-V": -126.1, "PBE0-D3(BJ)": -142.7, "r²SCAN-D4": -143.3, "LC-ωPBE-D3(BJ)": -149.6, "ωB97M-V in C-PCM": -126.7}, "energy_without_thermal_terms_by_ωB97M-V_kJ_per_mol": -206.5, "centre": "Ga2", "centre's_charge": 0.82, "centre's_neighbours": [{"atoms": "Ga2–P5", "group": "PH₂(Br)(O), which leaves", "length_ang": 2.378, "bond_order": 0.71, "charge": 0.7}, {"atoms": "Ga2–O1", "group": "OH₂", "length_ang": 1.954, "bond_order": 0.44, "charge": -0.69, "hydrogen_bonds_accepted": 0, "angle_from_the_leaving_atom": 106}, {"atoms": "Ga2–Cl3", "group": "Cl", "length_ang": 2.192, "bond_order": 0.86, "charge": -0.39, "hydrogen_bonds_accepted": 0, "angle_from_the_leaving_atom": 112}, {"atoms": "Ga2–Cl4", "group": "Cl", "length_ang": 2.184, "bond_order": 0.88, "charge": -0.38, "hydrogen_bonds_accepted": 0, "angle_from_the_leaving_atom": 115}, {"atoms": "Ga2–Br7", "group": "Br(P)", "length_ang": 3.364, "bond_order": 0.11, "charge": -0.6, "hydrogen_bonds_accepted": 0, "angle_from_the_leaving_atom": 51}], "other_changing_bonds": [{"atoms": "P5–Br7", "length_ang": 2.615, "bond_order": 0.41}, {"atoms": "P5–O8", "length_ang": 1.775, "bond_order": 0.54}, {"atoms": "O8–H15", "length_ang": 1.134, "bond_order": 0.49}, {"atoms": "O10–H15", "length_ang": 1.296, "bond_order": 0.34}]}], "net_reaction": {"about": "That bond's reaction with the neutral reagent, between separate molecules in the continuum with no explicit water, each at 1 mol/L but for water, which is pure. The path's own products may differ from these, as by taking up water. Against eight measured equilibria, ωB97M-V's net reactions are 28 kJ/mol (109%) too favourable for the four in which HF replaces a borate's OH, and 6 (47%) off on average for the rest.", "smiles": "BrBr + [OH2]->[Ga]([PH2])([Cl])[Cl] >> PBr + [OH2]->[Ga]([Cl])([Cl])[Br]", "free_energy_at_25_C_kJ_per_mol": {"ωB97M-V": -190.9, "PBE0-D3(BJ)": -184.3, "r²SCAN-D4": -188.1, "LC-ωPBE-D3(BJ)": -192.0, "CCSD(T)": -185.3, "ωB97M-V in C-PCM": -186.5}, "energy_without_thermal_terms_by_ωB97M-V_kJ_per_mol": -193.0}, "other_saddles_or_held_points": {"about": "These are the structures' own B3LYP-D4 energies, with no thermal terms, above the reactants' complex. None is on the paths above.", "list": [{"between": ["the products' complex", "an intermediate with the bond whole, and a new group other than water on the metal, after the oxidant has split"], "is_a_saddle": true, "energy_kJ_per_mol": -153.5, "changing_bonds_ang": ["Ga–P 3.01"]}, {"between": ["an intermediate with the bond whole, and no new group other than water on the metal, after the oxidant has split", "an intermediate with the bond whole, and a new group other than water on the metal, after the oxidant has split"], "is_a_saddle": true, "energy_kJ_per_mol": -148.8, "changing_bonds_ang": ["Ga–Br 2.91", "P–Br 3.03"]}, {"between": ["the products' complex", "an intermediate with the bond whole, and no new group other than water on the metal, after the oxidant has split"], "is_a_saddle": true, "energy_kJ_per_mol": -145.5, "changing_bonds_ang": ["Ga–P 2.45", "Ga–Br 3.20", "P–Br 2.72"]}, {"between": ["intermediate 1", "an intermediate with the bond whole, and no new group other than water on the metal, after the oxidant has split"], "is_a_saddle": false, "energy_kJ_per_mol": -139.6, "changing_bonds_ang": ["P–Br 3.87"]}, {"between": ["intermediate 1", "an intermediate with the bond whole, and a new group other than water on the metal, after the oxidant has split"], "is_a_saddle": true, "energy_kJ_per_mol": -130.5, "changing_bonds_ang": ["Ga–Br 3.18"]}]}, "starts_in_the_search": 7828, "series": ["GaCl₂(H₂O) bound to an element of group V, in which what changes is the group that leaves", "GaCl₂(H₂O)–PH₂ with each etchant"], "structures_ang": {"the separate cluster": ["O 1.525 0.280 0.326", "Ga -0.293 0.586 -0.569", "P -1.892 -0.969 0.095", "Cl 0.382 0.533 -2.691", "Cl -0.582 2.704 0.054", "H 1.925 -0.589 0.137", "H 1.510 0.359 1.298", "H -1.016 -2.069 -0.121", "H -1.558 -0.834 1.471"], "the reactants' complex": ["O -1.316 -1.087 -0.352", "Ga -0.229 0.097 -1.451", "Cl 1.897 -0.462 -0.759", "Cl -0.450 -0.826 -3.463", "P -0.704 2.359 -1.186", "Br 4.142 4.274 -1.530", "Br 3.162 2.129 -1.192", "O 1.084 0.757 2.275", "O -0.587 -3.611 -0.364", "O -1.450 -0.255 2.096", "H -1.049 -2.060 -0.354", "H -1.402 -0.780 0.616", "H -0.368 2.338 0.196", "H -2.086 2.102 -0.961", "H 1.082 1.722 2.168", "H 1.468 0.424 1.444", "H 0.380 -3.676 -0.430", "H -0.919 -4.080 -1.147", "H -2.093 0.467 2.174", "H -0.563 0.169 2.221"], "saddle 1": ["O -0.080 1.366 -0.757", "Ga -1.746 1.761 0.148", "Cl -1.732 3.991 0.147", "Cl -3.343 1.046 -1.210", "P -1.888 1.030 2.394", "Br -0.360 -3.461 -0.502", "Br -1.153 -1.543 0.826", "O -0.041 -0.389 -2.710", "O 1.896 0.845 0.809", "O 2.785 -1.635 0.093", "H -0.090 0.677 -1.492", "H 0.712 1.163 -0.141", "H -2.621 -0.183 2.412", "H -0.598 0.539 2.705", "H -0.809 -0.278 -3.295", "H -0.084 -1.316 -2.423", "H 1.552 0.799 1.716", "H 2.213 -0.072 0.604", "H 3.321 -2.076 0.771", "H 2.066 -2.262 -0.093"], "intermediate 1": ["O -0.811 -0.428 1.789", "Ga 0.802 -0.447 0.604", "Cl 1.321 -2.640 0.997", "Cl 2.240 0.558 2.115", "P 2.841 -0.084 -0.883", "Br -2.115 1.364 -2.217", "Br 2.900 -0.710 -3.044", "O -0.290 -1.055 -1.045", "O -3.096 0.151 0.709", "O 0.234 1.458 -0.008", "H -0.938 -1.244 2.301", "H -1.707 -0.200 1.360", "H 3.291 1.246 -0.992", "H 4.007 -0.713 -0.407", "H -0.887 -0.401 -1.494", "H -0.820 -1.856 -0.893", "H -2.931 0.556 -0.173", "H 0.032 2.064 0.726", "H -3.565 0.832 1.217", "H -0.509 1.549 -0.663"], "saddle 2": ["O 0.017 -0.244 -0.656", "Ga 0.809 -0.486 1.056", "Cl 1.678 -2.451 1.434", "Cl 1.656 1.303 2.002", "P 3.233 -0.057 -0.737", "Br -3.475 0.953 0.967", "Br 3.502 -1.525 -2.456", "O -0.930 -0.691 2.003", "O -2.221 -1.488 -0.954", "O -0.963 2.126 -0.895", "H -0.281 0.723 -0.807", "H -0.825 -0.804 -0.816", "H 3.394 1.135 -1.485", "H 4.561 -0.099 -0.247", "H -1.706 -0.117 1.725", "H -0.914 -0.709 2.976", "H -2.541 -1.496 -1.870", "H -0.439 2.795 -0.425", "H -2.801 -0.847 -0.484", "H -1.756 1.979 -0.330"], "the products' complex": ["O 1.300 -2.563 0.413", "Ga -1.605 -0.653 -2.222", "Cl -2.677 -0.785 -4.154", "Cl -2.521 1.005 -1.033", "P 1.307 2.642 -0.302", "Br 0.691 -0.221 -2.577", "Br -1.879 -2.688 -1.018", "O 1.037 -0.352 1.719", "O -1.474 0.154 1.958", "O 2.081 1.596 0.472", "H 1.397 -3.316 1.018", "H 1.456 0.426 1.192", "H -0.058 2.350 -0.456", "H 1.341 3.912 0.298", "H 1.155 -1.221 1.195", "H 0.458 -2.722 -0.053", "H 1.787 2.849 -1.605", "H -1.975 -0.618 2.265", "H -1.854 0.372 1.085", "H 0.033 -0.170 1.806"], "held point 1": ["O -1.108 1.099 0.590", "Ga 0.680 1.774 0.648", "Cl 1.035 2.585 2.643", "Cl 0.963 3.213 -0.976", "P 1.987 -0.245 0.349", "Br -0.611 -3.098 0.004", "Br 2.815 -0.932 2.280", "O 1.006 0.227 -2.793", "O -1.337 -0.821 2.274", "O -1.444 -0.340 -1.542", "H -1.314 0.618 -0.282", "H -1.262 0.383 1.313", "H 3.114 -0.155 -0.486", "H 1.228 -1.362 -0.086", "H 0.116 0.045 -2.422", "H 1.127 1.180 -2.663", "H -2.224 -0.965 2.641", "H -1.168 -1.598 1.687", "H -1.308 -1.248 -1.173", "H -2.296 -0.360 -2.006"], "saddle 3": ["O -0.705 1.078 1.378", "Ga 1.228 1.208 1.131", "Cl 1.993 0.753 3.134", "Cl 1.560 3.250 0.429", "P 1.793 -0.483 -0.442", "Br -2.685 2.321 -0.744", "Br 4.243 0.368 -0.102", "O 0.208 -1.178 -0.833", "O -1.271 -1.521 1.329", "O -1.119 0.080 -2.433", "H -1.300 1.514 0.691", "H -1.015 0.130 1.461", "H 2.045 -0.212 -1.784", "H 2.324 -1.702 -0.028", "H -0.428 -0.597 -1.571", "H -0.356 -1.407 -0.030", "H -0.912 -2.069 2.047", "H -2.189 -1.813 1.202", "H -1.653 0.776 -1.956", "H -1.762 -0.497 -2.880"]}, "run_times": ["search by a learned potential (OrbMol-v2) plus a model of solvation, 5 runs (11 to 20 atoms): 99 to 1,607 s each on 16 vCPUs (AMD EPYC, Intel Xeon).", "convergence of saddles, with the descents to their ends, by B3LYP-D4 in C-PCM water, in PySCF, 14 runs (20 atoms): 386 to 1,979 s each on 16 vCPUs (AMD EPYC, Intel Xeon).", "relaxation of the lowest candidates by B3LYP-D4 in C-PCM water, in PySCF, 6 runs (20 atoms): 372 to 1,260 s each on 16 vCPUs (AMD EPYC).", "vibrations by B3LYP-D4 in C-PCM water, in PySCF, 9 runs (20 atoms): 666 to 1,147 s each on 16 vCPUs (AMD EPYC, Intel Xeon).", "def2-TZVPD single points in PySCF, in four functionals in SMD water, and in ωB97M-V also in C-PCM and a vacuum, 18 runs (2 to 20 atoms): 29 to 1,266 s each on 4 vCPUs (AMD EPYC, Intel Xeon).", "search by a learned potential (OrbMol-v2) plus a model of solvation, 4 runs (2 to 9 atoms): 14 to 281 s each on 4 vCPUs (AMD EPYC).", "relaxation of the lowest candidates by B3LYP-D4 in C-PCM water, in PySCF, 5 runs (2 to 11 atoms): 15 to 268 s each on 4 vCPUs (AMD EPYC).", "vibrations by B3LYP-D4 in C-PCM water, in PySCF, 5 runs (2 to 11 atoms): 10 to 290 s each on 4 vCPUs (AMD EPYC)."]}